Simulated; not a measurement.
{"formula": "Ca2BiInO6", "space_group": "P2_1/c", "property": "phonon spectrum", "method": {"name": "harmonic phonons by finite displacements in r²SCAN", "program": "The DFT code for the forces and phonopy 4.13 for the interpolation, with our own scripts for the force constants and sums", "known_error": "In our tests of r²SCAN on insulators without moments, the highest optical frequency at Γ, without any longitudinal shift, was typically 1.3% from the measured one (91 crystals) and the entropy at 298 K 1.2% (62), with nine in ten within about 6 and 4%, but one soft polar mode was 30% too low."}, "notes": ["The force constants are from frozen waves at 8 distinct wavevectors, on a superlattice that is at least 11 Å across.", "The LO–TO splitting is from Born charges and ε∞ found by perturbation theory with r²SCAN.", "The optical frequencies at Γ are without the shift of the longitudinal modes.", "The sums over the modes are given whether or not the crystal survives to each temperature, and leave out anharmonicity and thermal expansion.", "An instability between the calculated wavevectors could be missed, as could a weak one to a uniform strain.", "The Debye temperature is that of a Debye spectrum with the same mean frequency, and can lie far from the usual one, which rests on the sound waves.", "The dispersion's lines are in the reciprocal axes of the conventional cell, and run from Γ up to the wave that doubles the primitive cell. A point with * is interpolated, which is least sure for the lowest branches, and can make a real mode imaginary. At ζ = 0 the longitudinal modes have their shift for that direction.", "Wavevectors q are in the reciprocal axes of the conventional cell.", "The vibrations are calculated without spin–orbit coupling, which can shift them with such heavy atoms.", "The remaining notes are on the crystal's structure and ground state.", "The gap of an oxide of Zn, Cd, In or tetravalent Sn in r²SCAN is often half the real one."], "values": {"has_imaginary_modes": false, "highest_frequency_cm-1": 654, "optical_frequencies_at_gamma_cm-1": [69, 73, 115, 122, 123, 133, 135, 136, 144, 144, 167, 172, 178, 179, 179, 183, 190, 198, 212, 213, 219, 226, 239, 242, 256, 262, 267, 285, 286, 292, 296, 312, 336, 348, 353, 355, 365, 378, 395, 401, 407, 411, 416, 434, 453, 463, 476, 478, 534, 542, 550, 554, 572, 583, 606, 640, 647], "highest_longitudinal_frequency_at_gamma_cm-1": 654, "frequencies_at_zone_boundary_cm-1": {"q = (0, 0, 1/2)": [58, 58, 66, 66, 100, 100, 112, 112, 136, 136, 152, 152, 161, 161, 165, 165, 180, 180, 190, 190, 205, 205, 209, 209, 234, 234, 265, 265, 275, 275, 277, 277, 292, 292, 325, 325, 356, 356, 367, 367, 397, 397, 409, 409, 426, 426, 447, 447, 475, 475, 501, 501, 551, 551, 576, 576, 616, 616, 644, 644], "q = (1/2, 1/2, 1/2)": [60, 60, 88, 88, 105, 105, 118, 118, 118, 118, 122, 122, 148, 148, 175, 175, 179, 179, 187, 187, 189, 189, 215, 215, 225, 225, 238, 238, 287, 287, 305, 305, 309, 309, 328, 328, 357, 357, 377, 377, 378, 378, 393, 393, 431, 431, 456, 456, 478, 478, 536, 536, 558, 558, 568, 568, 617, 617, 647, 647], "q = (1/2, 0, 1/2)": [70, 70, 87, 87, 100, 100, 100, 100, 118, 118, 126, 126, 156, 156, 172, 172, 178, 178, 202, 202, 209, 209, 211, 211, 238, 238, 245, 245, 267, 267, 277, 277, 307, 307, 330, 330, 352, 352, 372, 372, 373, 373, 395, 395, 444, 444, 467, 467, 499, 499, 512, 512, 530, 530, 543, 543, 634, 634, 649, 649], "q = (0, 1/2, 1/2)": [75, 75, 85, 85, 98, 98, 116, 116, 120, 120, 131, 131, 165, 165, 166, 166, 183, 183, 190, 190, 206, 206, 218, 218, 242, 242, 244, 244, 267, 267, 283, 283, 313, 313, 322, 322, 361, 361, 368, 368, 381, 381, 400, 400, 435, 435, 448, 448, 509, 509, 521, 521, 529, 529, 546, 546, 634, 634, 649, 649], "q = (0, 1/2, 0)": [76, 76, 81, 81, 102, 102, 108, 108, 128, 128, 147, 147, 149, 149, 154, 154, 176, 176, 183, 183, 205, 205, 223, 223, 240, 240, 252, 252, 269, 269, 287, 287, 307, 307, 326, 326, 349, 349, 378, 378, 388, 388, 398, 398, 422, 422, 459, 459, 494, 494, 526, 526, 542, 542, 549, 549, 630, 630, 653, 653], "q = (1/2, 0, 0)": [86, 86, 91, 95, 96, 98, 100, 107, 111, 117, 131, 136, 148, 155, 160, 167, 176, 183, 187, 188, 205, 217, 219, 222, 233, 234, 253, 254, 265, 266, 274, 275, 304, 306, 326, 330, 361, 361, 361, 368, 370, 378, 394, 398, 445, 456, 461, 461, 503, 510, 515, 517, 522, 524, 529, 540, 634, 639, 648, 648], "q = (1/2, 1/2, 0)": [94, 94, 96, 96, 105, 105, 115, 115, 116, 116, 124, 124, 140, 140, 150, 150, 177, 177, 187, 187, 195, 195, 208, 208, 244, 244, 256, 256, 287, 287, 300, 300, 308, 308, 313, 313, 357, 357, 369, 369, 386, 386, 392, 392, 445, 445, 451, 451, 499, 499, 511, 511, 556, 556, 565, 565, 621, 621, 647, 647]}, "dispersion_cm-1": {"(ζ, 0, 0)": {"ζ = 0": [0, 0, 0, 69, 82, 115, 122, 127, 133, 135, 136, 144, 144, 167, 178, 179, 179, 181, 184, 198, 212, 213, 219, 220, 231, 242, 246, 256, 262, 267, 285, 286, 292, 296, 312, 338, 348, 353, 365, 365, 395, 401, 407, 411, 416, 434, 453, 463, 468, 476, 478, 534, 547, 553, 554, 572, 606, 640, 645, 647], "ζ = 1/4*": [57, 59, 78, 83, 94, 108, 109, 111, 123, 128, 134, 137, 148, 156, 162, 171, 176, 183, 193, 194, 201, 207, 224, 230, 237, 242, 254, 256, 262, 267, 269, 285, 294, 298, 323, 333, 352, 361, 363, 369, 382, 384, 401, 403, 429, 442, 456, 468, 483, 490, 495, 522, 539, 544, 544, 554, 623, 639, 647, 647], "ζ = 1/2": [86, 86, 91, 95, 96, 98, 100, 107, 111, 117, 131, 136, 148, 155, 160, 167, 176, 183, 187, 188, 205, 217, 219, 222, 233, 234, 253, 254, 265, 266, 274, 275, 304, 306, 326, 330, 361, 361, 361, 368, 370, 378, 394, 398, 445, 456, 461, 461, 503, 510, 515, 517, 522, 524, 529, 540, 634, 639, 648, 648]}, "(0, ζ, 0)": {"ζ = 0": [0, 0, 0, 70, 73, 115, 123, 127, 133, 135, 136, 144, 145, 172, 172, 178, 179, 179, 183, 190, 199, 213, 215, 219, 226, 239, 246, 256, 262, 267, 286, 291, 292, 312, 336, 346, 353, 355, 365, 366, 378, 401, 407, 411, 411, 416, 434, 463, 472, 476, 478, 535, 542, 550, 570, 583, 606, 640, 647, 654], "ζ = 1/4*": [46, 47, 80, 88, 93, 103, 106, 117, 127, 132, 137, 141, 146, 154, 162, 171, 176, 180, 183, 195, 198, 213, 216, 219, 235, 236, 247, 265, 272, 273, 276, 286, 299, 312, 328, 336, 352, 353, 362, 382, 382, 397, 400, 407, 416, 419, 445, 466, 472, 493, 500, 526, 536, 544, 562, 574, 617, 638, 649, 654], "ζ = 1/2": [76, 76, 81, 81, 102, 102, 108, 108, 128, 128, 147, 147, 149, 149, 154, 154, 176, 176, 183, 183, 205, 205, 223, 223, 240, 240, 252, 252, 269, 269, 287, 287, 307, 307, 326, 326, 349, 349, 378, 378, 388, 388, 398, 398, 422, 422, 459, 459, 494, 494, 526, 526, 542, 542, 549, 549, 630, 630, 653, 653]}, "(0, 0, ζ)": {"ζ = 0": [0, 0, 0, 69, 94, 115, 122, 133, 135, 136, 144, 144, 154, 167, 175, 178, 179, 179, 189, 198, 212, 213, 218, 219, 230, 241, 242, 256, 262, 267, 285, 286, 292, 296, 312, 336, 348, 353, 365, 377, 395, 401, 407, 411, 416, 434, 439, 453, 463, 476, 478, 534, 548, 554, 572, 582, 606, 623, 640, 647], "ζ = 1/4*": [31, 35, 59, 71, 87, 104, 121, 126, 130, 142, 148, 148, 162, 165, 166, 175, 180, 183, 183, 192, 197, 210, 214, 223, 235, 236, 249, 264, 266, 268, 283, 285, 291, 294, 317, 332, 350, 357, 363, 375, 396, 399, 409, 410, 418, 432, 441, 451, 473, 476, 477, 525, 549, 553, 573, 580, 609, 621, 642, 646], "ζ = 1/2": [58, 58, 66, 66, 100, 100, 112, 112, 136, 136, 152, 152, 161, 161, 165, 165, 180, 180, 190, 190, 205, 205, 209, 209, 234, 234, 265, 265, 275, 275, 277, 277, 292, 292, 325, 325, 356, 356, 367, 367, 397, 397, 409, 409, 426, 426, 447, 447, 475, 475, 501, 501, 551, 551, 576, 576, 616, 616, 644, 644]}}, "density_of_states": {"bin_width_cm-1": 40, "percent_of_modes": [0, 3, 10, 10, 10, 8, 8, 7, 6, 9, 4, 5, 5, 7, 2, 3, 3]}, "mean_frequency_cm-1": 306, "mean_frequency_by_element_cm-1": {"Ca": 209, "Bi": 162, "In": 175, "O": 384}, "debye_temperature_of_the_mean_frequency_K": 587, "widest_gap_cm-1": 23, "branch_groups": [{"branches": 56, "range_cm-1": [0, 583], "kinetic_energy_percent": {"O": 57, "Ca": 21, "Bi": 11, "In": 11}}, {"branches": 4, "range_cm-1": [606, 654], "kinetic_energy_percent": {"O": 96}}], "zero_point_energy_meV_per_atom": 56.9, "vibrational_free_energy_meV_per_atom": {"50 K": 57, "100 K": 55, "200 K": 44, "298 K": 25, "600 K": -70, "1000 K": -254}, "vibrational_entropy_J_per_K_mol_atoms": {"50 K": 1.4, "100 K": 5.7, "200 K": 14.7, "298 K": 22.1, "600 K": 37.7, "1000 K": 50.0}, "isochoric_heat_capacity_J_per_K_mol_atoms": {"50 K": 3.4, "100 K": 9.2, "200 K": 16.8, "298 K": 20.3, "600 K": 23.6, "1000 K": 24.4}, "isochoric_specific_heat_at_298_K_J_per_g_K": 0.407, "mean_on_site_force_constant_N_per_m": {"Ca": 120, "Bi": 476, "In": 259, "O": 163}, "rms_displacement_along_one_axis_at_298_K_Å": {"Ca": 0.089, "Bi": 0.058, "In": 0.064, "O": 0.094}, "rms_displacement_along_one_axis_at_0_K_Å": {"Ca": 0.049, "Bi": 0.026, "In": 0.032, "O": 0.06}, "rms_displacement_by_axis_at_298_K_Å": {"Ca": {"a": 0.086, "b": 0.079, "c": 0.096}, "Bi": {"a": 0.06, "b": 0.056, "c": 0.059}, "In": {"a": 0.066, "b": 0.062, "c": 0.063}, "O": {"a": 0.091, "b": 0.09, "c": 0.098}}}, "structure": {"cell": {"a": 5.609, "b": 5.832, "c": 9.799, "beta": 124.58}, "sites": [["Ca", "4e", 0.2692, 0.0585, 0.752], ["Bi", "2a", 0, 0, 0], ["In", "2d", 0.5, 0, 0.5], ["O", "4e", 0.1275, 0.0522, 0.246], ["O", "4e", 0.2544, 0.7022, 0.0651], ["O", "4e", 0.3628, 0.1935, 0.0591]], "relaxed_in": "r²SCAN", "starting_structure": "a calculated one from the Alexandria database"}, "ground_state": {"method": "r²SCAN", "program": "dft", "energy_above_hull_meV_per_atom": 0, "magnetic_order": "none"}, "notes_on_the_results": {"notes": ["The zone's boundary is listed only where a wave doubles the cell. The softest mode there has 47% of its kinetic energy on Bi, 21% on In, 20% on O and 13% on Ca, and moves the atoms mostly along a."]}, "run_times": {"this_property": ["r²SCAN single point (20 atoms, 96 k-points): 28 s on 4 vCPUs (AMD EPYC).", "r²SCAN single point, 144 runs: from 11 s (20 atoms, 96 k-points) to 38 s (40 atoms, 48 k-points) on 16 vCPUs (AMD EPYC), summing to 62 min.", "r²SCAN DFPT permittivity and Born charges with their ground state (20 atoms, 60 k-points, further k-points of its own for the field's response): 62 s on 16 vCPUs (AMD EPYC).", "phonopy, phonon spectrum and thermal properties from given force constants (20 atoms): 6 s on 4 vCPUs (AMD EPYC).", "phonopy, phonon density of states from given force constants (20 atoms): 3 s on 4 vCPUs (AMD EPYC).", "phonopy, phonon dispersion from given force constants (20 atoms): 2 s on 4 vCPUs (AMD EPYC).", "Together these used 17 vCPU-hours."]}}